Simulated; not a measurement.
{"formula": "RbCuCrTeSeS", "space_group": "P2_1/m", "property": "band gap", "method": {"name": "HSE06, without phonons or spin–orbit coupling", "program": "our DFT code", "known_error": "In our tests HSE06 left no gap in two magnets that are measured to have one of about 1 eV or more."}, "notes": ["The calculation keeps the crystal's symmetry, so it could miss a gap that needs orbitals or charges to order, or atoms to pair.", "The remaining notes are on the crystal's structure and ground state.", "Without a U, r²SCAN can turn an insulating sulfide or selenide with moments into a metal, as r²SCAN did GaV₄S₈ in our tests, though most such metals had no gap in HSE06 either.", "r²SCAN can give a metal moments that are too large, or that the real one lacks, and can choose the wrong order."], "caution": "The crystal's structure or ground state is in some doubt; see the notes after the results.", "values": {"band_gap_eV": 0.0}, "structure": {"cell": {"a": 8.7, "b": 3.689, "c": 10.17, "beta": 114.92}, "sites": [["Rb", "2e", 0.232, 0.25, 0.2256], ["Cu", "2e", 0.0701, 0.25, 0.6026], ["Cr", "2e", 0.6612, 0.25, 0.1361], ["Te", "2e", 0.7457, 0.25, 0.4405], ["Se", "2e", 0.1307, 0.25, 0.8529], ["S", "2e", 0.5275, 0.25, 0.8788]], "relaxed_in": "r²SCAN", "starting_structure": "a calculated one from the Open Quantum Materials Database"}, "ground_state": {"method": "r²SCAN", "program": "our DFT code", "energy_above_hull_meV_per_atom": 31, "band_gap_eV": 0.0, "band_gap_with_spin_orbit_eV": 0.0, "magnetic_order": "ferromagnetic", "kind_of_order_is_decided_in_this_method": false}, "repeats": [{"of": "relaxation and ground state", "report": ["VASP relaxed RbCuCrTeSeS again in r²SCAN, from our DFT code's structure but with its own starting spins, with VASP's own PAW files and energies of the elements. Our DFT code's values are in brackets.", "It has space group P2_1/m, with a = 8.707 Å (8.700 Å), b = 3.686 Å (3.689 Å), c = 10.179 Å (10.170 Å), β = 114.95° (114.92°), and no atom shifted by more than 0.005 Å within the cell.", "Formation energy: −0.826 eV per atom (−0.820).", "Volume: 24.68 Å³ per atom (24.67).", "Gap in HSE06: 0.00 eV (0.00).", "Gap in r²SCAN: 0.00 eV (0.00).", "Net moment: 2.64 μB per formula unit (2.60).", "Largest site moment: 2.75 μB (2.76).", "Magnetism: undecided, since the lowest states are too close to rank with confidence. One has opposed spins and no net moment, and the results here are for another, which is ferromagnetic, with a net moment of 2.64 μB per formula unit (μ₀M = 0.208 T). The moments within atomic spheres, whose radii are about 0.4 of each atom's shortest bond and so grow with it, are Cu −0.06, Cr 2.75, Te −0.07, Se −0.08, S −0.11 μB.", "This is the lowest state found from 11 collinear starts. On the structure relaxed from parallel spins, rougher runs with fewer k-points give the states these energies in meV per Cr, by the share of Cr–Cr pairs that are opposed: none at 3.51 Å, none at 7.51 Å and all at 7.73 Å, −0.3; parallel, 0; all at 3.51 Å, none at 7.51 Å and all at 7.73 Å, +22; none at 3.51 Å, all at 7.51 Å and none at 7.73 Å, +23. With each relaxed and with the full k-points, the best other state lies 0.7 meV per Cr higher. The list leaves out further states, from +23 up."], "run_times": {"this_calculation": ["The learned potential PET-OMat, finite-difference Hessian to precondition DFT's relaxation, 3 runs: from 7 s (12 atoms) to 13 s (24 atoms) on 4 vCPUs, summing to 33 s.", "Our DFT code, HSE06 single point with band energies (12 atoms, 4 k-points, bands at 3 k-points, spin-polarised): 24 s on 16 vCPUs (Intel Xeon)."]}}], "notes_on_the_results": {"notes": ["Neither spin has a gap at the Fermi level in HSE06.", "The remaining notes are on the crystal's structure and ground state.", "The magnetic order is undecided, since the lowest states are too close to rank with confidence."]}, "run_times": {"this_property": ["Our DFT code, HSE06 single point with band energies (12 atoms, 70 k-points, bands at 10 k-points, spin-polarised): 54 s on 16 vCPUs (AMD EPYC).", "Our DFT code, HSE06 single point with band energies (12 atoms, 70 k-points, bands at 10 k-points, spin-polarised): 82 s on 32 vCPUs (Intel Xeon).", "Our DFT code, PBEsol+U single point, 6 runs (12 atoms, 12 k-points, spin-polarised): 6 to 11 s each on 4 vCPUs (AMD EPYC), summing to 51 s.", "Our DFT code, PBEsol+U search for the lowest filling of the orbitals (12 atoms, 12 k-points, spin-polarised, light settings): 8 s on 4 vCPUs (AMD EPYC).", "Together these used 62 vCPU-minutes."]}}